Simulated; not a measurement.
{"formula": "Ca3Pt2As4", "space_group": "C2/m", "property": "optical response and colour of a metal", "method": {"name": "r²SCAN", "program": "dft", "known_error": "In our tests on 21 metals, its reflectance near 633 nm missed the measured one by 4 percentage points in the median, but by 19 to 28 in copper, TiN and AuAl₂, and in an earlier test by 38 in VN."}, "notes": ["The spectrum is that of independent particles, without local fields or spin–orbit coupling. The free electrons' damping isn't calculated, but taken as 0.1 eV. The transitions between bands are smeared by 0.1 eV, and their lifetimes, which would smooth peaks and dips, are left out.", "A reflectance is a flat surface's at normal incidence, and the colour is that of its mirror reflection in daylight. They and ε are means over polarisations. The film is free-standing and has that mean ε, and the sunlight is AM1.5G. The sphere is far smaller than the wavelength, and a value for a range is a mean over photon energy.", "The lowest plasmon is taken as the first energy at which ε₁ rises through zero with an ε₂ under 2, or under 5 if that zero is sharp. The strongest peak of energy loss can lie far higher. Over 8 eV ε₁ often grazes zero, so the plasmon can be many eV wide, and another zero could have counted. Its energy hasn't been tested against measurement."], "values": {"unscreened_plasma_energy_of_free_electrons_eV": 3.41, "least_unscreened_plasma_energy_over_polarisations_eV": 1.83, "polarisation_of_plasmon_and_onset": "in the direction in which the crystal conducts best", "lowest_plasmon_eV": 15.32, "interband_onset_eV": null, "reflectance_percent": {"450 nm": 40, "550 nm": 40, "633 nm": 39, "650 nm": 39}, "permittivity_at_633_nm": {"ε1": 9.3, "ε2": 14}, "interband_ε2": {"0.5 eV": 17, "0.75 eV": 5.2, "1 eV": 5.5, "1.25 eV": 8.4, "1.5 eV": 9.1, "2 eV": 15, "3 eV": 12, "5 eV": 6.6}, "colour_CIELAB": {"L*": 70, "a*": 0, "b*": 1, "C*": 1}, "sunlight_absorbed_by_an_opaque_piece_percent": 58, "daylight_through_a_10_nm_film_percent": 30, "width_of_hyperbolic_range_eV": 0.41, "absorption_of_a_small_sphere_in_water_um2_per_um3": {"400 to 700 nm": 12, "700 to 1350 nm": 6.8}, "mean_interband_ε2_from_800_to_2500_nm": 7.7}, "structure": {"cell": {"a": 11, "b": 4.389, "c": 8.221, "beta": 100.09}, "sites": [["Ca", "2a", 0, 0, 0], ["Ca", "4i", 0.3362, 0, 0.3353], ["Pt", "4i", 0.3947, 0, 0.7182], ["As", "4i", 0.0606, 0, 0.3848], ["As", "4i", 0.2693, 0, 0.9313]], "relaxed_in": "r²SCAN", "starting_structure": "a calculated one from the Alexandria database"}, "ground_state": {"method": "r²SCAN", "program": "dft", "energy_above_hull_meV_per_atom": 68, "magnetic_order": "none"}, "notes_on_the_results": {"notes": ["The free electrons' plasma energy is 3.41 eV (4.6 along b, 3.2 at 18° from a and 1.8 at 28° from c). The plasmon is given for light polarised in the direction in which the crystal conducts best. That polarisation's ε₁ first rises through zero at 1.43 eV, but with an ε₂ of 11 that is too damped to count as a plasmon. The lowest zero that is sharp, or has little loss, is the plasmon at 15.32 eV.", "Up to 8 eV, the mean ε₂ of the transitions between bands has a local peak of 15 at 2.1 eV. For light polarised in the direction in which the crystal conducts best, the ε₂ of the transitions between bands is already over 1 at 0.3 eV, the lowest energy that is looked at, so no onset is given. A clear window, in which it stays under 1 just above the plasmon, is looked for only where the plasmon lies under 5 eV.", "At 633 nm, by axis, ε is 5.6 + 5.4i at 27° from a, 9.5 + 12i along b and 13 + 26i at 17° from c. Depending on the polarisation, the reflectance runs from 25 to 53%, a contrast of 28 points.", "Between 0.5 and 5 eV, a small sphere of it in water absorbs with its most prominent peak at 0.80 eV, where its cross-section for each volume is 6.4 μm² per μm³ and ε is −2.5 + 5.1i for the polarisation that absorbs most. By 5 eV that cross-section has risen further, to 58. The sphere's plasmon needs ε₁ near −3.5 and a small ε₂.", "From 0.61 eV to 1.02 eV the crystal is hyperbolic: ε₁ is negative for one polarisation and positive for another, and in both larger in size than ε₂. The loss matters least at 0.82 eV, where ε is −28 + 11i along b and 12 + 4.7i perpendicular to the ab plane. Its lower end is set by the positive ε₁, and just beyond it ε is 5.2 + 5.5i nearly perpendicular to the ab plane. Its upper end is set by the negative ε₁, and just beyond it ε is −8.5 + 9.1i along b."]}, "run_times": {"this_property": ["r²SCAN single point with independent-particle optics (9 atoms, 300 k-points, 150-point k-mesh for the optics, 145 bands, k·p interpolation between the k-points): 2.0 min on 4 vCPUs (AMD EPYC)."]}}